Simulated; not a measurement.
{"material": "amorphous Sn₆₀Mg₂₄Ge₁₆ oxide", "nominal_atomic_percent": {"Ge": 5.8, "Mg": 8.7, "O": 63.77, "Sn": 21.74}, "how_its_cells_were_made": "The learned potential PET-MAD-S 1.6 cooled 6 melts of about 101 atoms (starting temperature 2900 to 3500 K) at 64 to 77 K/ps, with its pressure corrected to DFT's, to 45% of their starting temperature, and then to 300 K in a few ps. VASP, in r²SCAN+rVV10 without spin, then relaxed each glass's atoms and volume at 0 K. Springs kept the hot anions from pairing. So fast a quench leaves more disorder than a real glass has, and the composition may really crystallise or unmix.", "cell": "Number 2 of 6. One cell's values scatter about the glass's.", "atoms_in_the_cell": {"Ge": 6, "Mg": 9, "O": 65, "Sn": 22}, "structure": {"method": "A learned potential's quench, last relaxed in r²SCAN+rVV10 by our DFT code.", "cubic_cell_side_angstrom": 10.899, "positions_angstrom": {"Ge": [[6.33, 3.04, 0.18], [0.13, 0.12, 10.26], [10.25, 7.73, 0.48], [7.19, 7.83, 10.84], [5.0, 10.35, 6.68], [8.02, 1.3, 9.89]], "Mg": [[8.62, 9.35, 8.65], [3.02, 3.22, 1.86], [8.44, 5.29, 1.46], [9.84, 5.81, 9.06], [0.86, 0.36, 2.49], [5.56, 5.63, 2.15], [4.47, 0.75, 10.4], [7.97, 1.25, 6.82], [6.22, 5.59, 8.72]], "O": [[8.79, 8.58, 10.47], [9.57, 6.17, 0.1], [8.69, 5.62, 5.41], [1.94, 10.85, 9.75], [0.72, 6.28, 4.56], [1.18, 1.04, 4.39], [6.67, 9.42, 0.73], [9.7, 0.57, 2.82], [3.46, 6.33, 5.84], [2.41, 4.28, 10.85], [8.16, 5.37, 8.11], [4.76, 7.64, 3.08], [7.04, 7.71, 4.91], [7.94, 0.32, 8.5], [2.14, 4.2, 7.84], [4.61, 10.64, 8.37], [0.13, 1.84, 9.89], [6.32, 1.29, 10.42], [8.08, 3.0, 10.31], [6.69, 2.56, 4.1], [1.44, 1.97, 1.49], [9.18, 0.38, 0.07], [1.06, 4.57, 2.05], [9.62, 3.5, 1.91], [6.55, 7.45, 9.3], [5.68, 5.24, 4.08], [9.56, 6.07, 2.94], [3.34, 7.44, 0.4], [4.73, 2.32, 1.07], [7.21, 9.76, 3.24], [0.8, 7.33, 1.68], [0.68, 10.12, 0.79], [3.95, 10.08, 0.71], [6.79, 4.06, 1.55], [1.46, 3.84, 4.88], [9.53, 3.24, 4.59], [6.96, 6.69, 1.21], [0.66, 7.95, 10.13], [4.66, 8.6, 6.4], [3.71, 2.47, 3.58], [5.52, 4.03, 9.83], [1.2, 9.87, 6.76], [7.26, 1.22, 1.95], [9.53, 2.43, 7.51], [6.03, 5.9, 6.64], [1.46, 1.75, 7.04], [9.69, 8.65, 5.06], [10.85, 4.29, 9.75], [9.52, 8.6, 1.93], [10.73, 4.76, 7.08], [3.74, 5.07, 2.13], [0.83, 9.44, 3.62], [9.74, 7.54, 7.97], [10.45, 10.12, 8.87], [9.09, 0.25, 5.52], [4.09, 3.21, 6.23], [2.71, 8.77, 8.73], [4.68, 10.78, 3.34], [6.43, 0.06, 5.91], [3.46, 2.01, 9.18], [3.56, 0.38, 6.1], [1.58, 6.92, 7.44], [7.11, 3.07, 6.67], [7.65, 8.86, 7.06], [4.21, 5.88, 8.77]], "Sn": [[0.41, 3.08, 8.18], [5.76, 3.91, 5.5], [8.4, 10.31, 1.72], [5.23, 9.31, 2.18], [2.63, 2.16, 5.23], [1.62, 5.38, 6.17], [0.34, 3.3, 0.54], [8.87, 4.06, 6.58], [0.58, 8.51, 8.11], [2.38, 9.08, 10.8], [10.73, 4.61, 3.66], [0.08, 10.45, 5.19], [7.81, 9.57, 5.14], [3.58, 7.34, 7.66], [2.32, 5.99, 1.22], [8.57, 2.24, 3.13], [5.39, 1.63, 2.87], [5.2, 6.98, 4.96], [2.69, 0.47, 7.98], [3.56, 4.0, 9.22], [10.63, 7.74, 3.49], [8.0, 6.94, 6.7]]}}, "density": {"method": "The volume that VASP's r²SCAN+rVV10 gave after the learned potential's quench.", "known_error": "It was 4% from the measured density (root mean square) in 45 oxide glasses and dense films.", "g_per_cm3": 5.52}, "thermal_conductivity": {"method": "Calculated by the harmonic theory of Allen and Feldman, in r²SCAN+rVV10 without spin, by our plane-wave PAW DFT code. That relaxed the cell's atoms again at its volume, to 0.003 eV/Å, and found its force constants by perturbation theory, at 500 eV and Γ. They were interpolated to 4×4×4 wavevectors, with the long-ranged forces of the Born charges. A mode's diffusivity sums its couplings to the others by the heat flux, and we gave that sum's delta function a Gaussian's standard deviation of 1.1 meV, which is four spacings of the lower half of the modes. The modes have Bose–Einstein statistics, and the structure is frozen at every temperature. Anharmonicity, the long free paths of sound waves, any electrons' heat and a film's interfaces are left out.", "known_error": "It usually reads low, and it failed its check on films. For about 55 bulk oxide glasses at room temperature, it gave a median 0.8 of the measured value, and 0.65 to 1.1 for eight in ten. About a quarter of those were measured as diffusivities, which we multiplied by our own heat capacities. For 19 oxide and nitride films the median was 0.8 too, but that range was 0.5 to 1.6, and it predicted the changes between one laboratory's films no better than assuming none. In–Zn and In–Ga–Zn oxides read 0.45 to 0.75, and no oxide of Hf or Zr could be checked. Other temperatures are nearly unchecked, and the cold values can be much lower still, as Si₃N₄'s was at 100 K.", "at_300_k_w_per_m_k": 0.773, "along_x_y_and_z_at_300_k_w_per_m_k": [0.757, 0.828, 0.736], "by_temperature_w_per_m_k": {"100 K": 0.397, "150 K": 0.545, "200 K": 0.649, "250 K": 0.722, "300 K": 0.773, "400 K": 0.837, "500 K": 0.872, "600 K": 0.893}}, "dielectric_response": {"method": "Perturbation theory in r²SCAN+rVV10 by our DFT code, on a shifted 2×2×2 mesh, with the ions' part from the harmonic modes at Γ. One soft mode can dominate that part in a cell.", "known_error": "These weren't themselves checked against measurements. In 356 oxide cells both constants were a median 2% above those of a method in VASP, whose static constant erred by about 25% against measured oxides. That one was 1.6 to 1.8 times too high for five of nine films with much La or Zr, and only 0.4 to 0.6 of the four highest measured constants, those of Nb₂O₅, SrTa₂O₆, LaLuO₃ and a bismuth borate.", "electronic_dielectric_constant": 3.77, "static_dielectric_constant": 12.2, "mean_born_charges_e": {"Ge": 3.45, "Mg": 2.14, "O": -1.96, "Sn": 3.98}}, "run_times": ["r²SCAN+rVV10 relaxation, perturbation theory with a field and Allen–Feldman sums in our DFT code (102 atoms): 642 s on 16 vCPUs (AMD EPYC)."]}